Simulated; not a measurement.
{"formula": "NiC4O4·4H2O", "space_group": "C2/c", "property": "orbital make-up of the electronic states", "method": {"name": "r²SCAN+U+rVV10 (U = 2.4 eV on Ni), with Löwdin's projections of the states", "program": "our DFT code", "known_error": "In our tests on eleven compounds of Cr to Ni, VASP's U, which acts on other orbitals than our DFT code's, gave the d states 1 to 9 points more of the valence edge, in one made the lowest empty state another band's, and moved the d states' centre up by up to 0.4 eV and the anion's p down by up to 0.6 in the five where those were compared, while another choice of orbitals often changes a share by 10 to 60% of itself."}, "notes": ["Our DFT code projects the states on free atoms' orbitals, made orthogonal by Löwdin's method, and our own script averages over energy, so counts and shares are approximate.", "A shell's centre is the mean energy of the middle 80% of its filled states, over all its element's atoms, and its marks are the means around their 10% and 90% points. Its count includes its share of the bonds, so a formally empty shell has one too.", "Energies are from the valence-band top, and states are counted down to −12 eV. A shell may have gaps between its marks, so its centre is a mean and needn't be a level. Weight in a distant band can pull a mark far out, and the centre too.", "The U lowers the filled states of the shell that it acts on and raises the empty ones, so these figures depend on its size.", "The shares of the highest filled and the lowest empty state are means over any states that are degenerate with them. Those within 0.3 eV can differ, since a flatter band nearby can outweigh that state.", "The rest of the states lies in shells that aren't named, such as most elements' outer s, or in no orbital, as between the atoms. Most metals' empty p shells aren't projected on, so their neighbours' counts and shares take in part of that weight.", "The remaining notes are on the crystal's structure and ground state.", "In our tests on oxides of divalent Mn or Ni, the gap in r²SCAN with a U was mostly too narrow, by up to 1.8 eV.", "r²SCAN+U+rVV10 can choose the wrong magnetic order, or give one to a crystal that really has none."], "caution": "Some of these results are doubtful; see the notes after them.", "values": {"filled_shells": {"Ni 3d": {"electrons_per_atom": 8.2, "centre_eV": -2.93, "lower_mark_eV": -5.8, "upper_mark_eV": -1.6}, "H 1s": {"electrons_per_atom": 0.4, "centre_eV": -8.07, "lower_mark_eV": -9.0, "upper_mark_eV": -5.0}, "C 2p": {"electrons_per_atom": 2.2, "centre_eV": -6.28, "lower_mark_eV": -10.1, "upper_mark_eV": -1.4}, "O 2p": {"electrons_per_atom": 4.9, "centre_eV": -4.86, "lower_mark_eV": -8.6, "upper_mark_eV": -1.6}}, "shares_within_0.3_eV_of_the_valence_band_top_percent": {"O 2p": 65, "C 2p": 26, "Ni 3d": 4, "H 1s": 1, "the rest": 3}, "shares_within_0.3_eV_of_the_conduction_band_bottom_percent": {"C 2p": 63, "O 2p": 33, "H 1s": 1, "the rest": 3}, "shares_of_the_highest_filled_state_percent": {"O 2p": 62, "C 2p": 32, "Ni 3d": 5, "the rest": 2}, "shares_of_the_lowest_empty_state_percent": {"C 2p": 63, "O 2p": 32, "H 1s": 1, "the rest": 3}}, "structure": {"cell": {"a": 8.693, "b": 13.301, "c": 6.556, "beta": 98.76}, "sites": [["Ni", "4c", 0.25, 0.25, 0], ["H", "8f", 0.0992, 0.2491, 0.616], ["H", "8f", 0.138, 0.1273, 0.2426], ["H", "8f", 0.1477, 0.0664, 0.0445], ["H", "8f", 0.2054, 0.1525, 0.6265], ["C", "8f", 0.0259, 0.4242, 0.9954], ["C", "8f", 0.1169, 0.4824, 0.5043], ["O", "8f", 0.0513, 0.3318, 0.9892], ["O", "8f", 0.1182, 0.133, 0.0932], ["O", "8f", 0.1888, 0.2156, 0.6962], ["O", "8f", 0.2572, 0.4598, 0.508]], "relaxed_in": "r²SCAN+U+rVV10 (U = 2.4 eV on Ni)", "starting_structure": "a measured one from the Crystallography Open Database"}, "ground_state": {"method": "r²SCAN+U+rVV10", "program": "our DFT code", "energy_above_hull_meV_per_atom": 147, "magnetic_order": "antiferromagnetic", "kind_of_order_is_decided_in_this_method": false}, "notes_on_the_results": {"notes": ["What a shell has below the lowest energy that is counted, as in the 2s bands of N, O and F, is left out, so its count can be short. That limit may run through a band here, so the marks and centres of C 2p may depend on it.", "The remaining notes are on the crystal's structure and ground state.", "The magnetic order is undecided, since the lowest states are too close to rank with confidence."]}, "run_times": {"this_property": ["Our DFT code, r²SCAN+U+rVV10 single point with density of states (42 atoms, 4×4×4 k-mesh, 576-point k-mesh for the density of states, spin-polarised): 3.2 min on 16 vCPUs (AMD EPYC)."]}}